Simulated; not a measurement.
{"material": "amorphous SiO₂/largely crystalline HfO₂ with an oxide layer of 75% B and 25% Ce", "family": "dipole layers between amorphous silica and largely crystalline hafnia", "design": {"dopant": "B", "codopant": "Ce", "share": 25}, "added_cations_1e14_per_cm2": {"B": 5.44, "Ce": 1.81}, "method": "Learned potentials made this structure. NEP89 quenched the two films, and PET-MAD relaxed them, and then, with every mass set to 25 u, melted the middle of the stack at 5000 K, held it at 3200 K for 4.5 ps, cooled it to 1400 K in 9 ps and then to 100 K, and relaxed it. r²SCAN at 500 eV (PAW, Γ point, dipole correction) then relaxed it for up to 12 steps, towards 0.12 eV/Å. Atoms tagged 0 stayed where the potentials put them, and those tagged 2 moved as one body. The undoped stacks' and crystalline oxides' values were calculated beforehand in the DFT code, with the same PAW files. A threshold shift is the vacuum step of a blank, which is the same stack with a layer of HfO₂, less this stack's.", "check_against_measurements": "This method missed its check: for six elements, differences between mean shifts were 0.32 V off, where 0.25 was allowed and predicting no change gives 0.44. That supports a large change's direction, and not its size. The other quantities are unchecked. No measured shift was compared for B. No measured shift was compared for Ce.", "limits": "There is no silicon channel, gate metal or fixed charge, and the layer was put at the interface by hand. The potentials have no explicit long-range electrostatics. PET-MAD's energies favour large dipoles more than r²SCAN's do, so it probably exaggerates differences between layers. The slab's free faces can set its gap. The melt's height is fixed by an assumed volume for each oxide, which the added thickness mostly repeats.", "note": "This is one small glass. Its step scatters from glass to glass by 0.6 to 1.2 V, depending on the layer, so only the mean of many is a prediction. A state's shares are as the DFT code divides it among the atoms, and another division would give other shares.", "zero_of_the_shifts": "The blank only adds HfO₂ to HfO₂, which should shift nothing, yet its vacuum step lies 0.26 ± 0.05 V from that of the stack with no layer, for an unknown cause. So the zero of these shifts is unsure by about that much, and those from the blank were mostly more negative than the measured ones.", "threshold_shift_of_all_cells_V": {"mean": -0.508, "standard_error": 0.073, "cells": 122, "mean_from_the_stack_with_no_layer": -0.241}, "r2SCAN": {"vacuum_step_hafnia_less_silica_eV": -0.6, "slab_gap_eV": 0.928, "highest_filled_state_shares": {"Si": 0.0, "O": 0.95, "Hf": 0.05, "B": 0.0, "Ce": 0.0}, "lowest_empty_state_shares": {"Si": 0.0, "O": 0.05, "Hf": 0.0, "B": 0.0, "Ce": 0.94}, "threshold_shift_V": -1.179, "largest_force_left_eV_per_angstrom": 1.159, "dopants": {"B": {"effective_coordination_number": 2.96, "oxygen_bond_angstrom": 1.369, "share_of_its_oxygens_on_Si": 0.22, "share_of_its_oxygens_on_Hf": 0.72}, "Ce": {"effective_coordination_number": 3.98, "oxygen_bond_angstrom": 2.166, "share_of_its_oxygens_on_Si": 0.25, "share_of_its_oxygens_on_Hf": 0.62}}, "Si_O_Si_bridges": 43, "oxygens_on_one_Si": 10, "O_O_bonds": 0}, "structure_from_the_learned_potentials": {"cell_angstrom": [10.5, 10.5, 29.0], "elements": "Si O O Si O O O O O O O O O O Si O O O O Si O Si O Si O O O Si O O Si O Si Si O O O O O Si O O Si Si Si Si Si O O O O O O Si Si O O O Si Si Si Si O O O O O O Si Si O O O O O Hf O O Hf Hf O O O Hf Hf O Hf O Hf O O Hf O O O O O O O O O O Hf Hf O Hf O Hf Hf Hf O O Hf O O O O O O O O Hf O O O O O O Hf O O Hf O Hf Hf O Hf O Hf Hf Hf O O O O O O O O O B O Ce B O Ce O B B O B O B O O", "tags": "011000001100101101111111010100100110011011101011111001101100001100000110122221121212221222111222221221211121111121112211121121211222111122212122111111111111111111111", "positions_angstrom": [[5.218, 5.362, 8.024], [1.391, 5.913, 11.474], [8.231, 3.711, 9.409], [4.324, 3.213, 6.135], [1.137, 1.319, 5.951], [6.629, 0.207, 6.154], [0.399, 10.289, 8.105], [4.559, 6.758, 7.465], [2.504, 5.195, 9.239], [4.872, 0.535, 14.526], [2.836, 3.386, 5.493], [2.194, 7.564, 6.681], [0.638, 8.113, 10.097], [7.838, 1.337, 8.271], [1.78, 3.726, 9.189], [9.514, 6.02, 10.14], [4.456, 1.588, 6.264], [9.029, 9.515, 9.673], [3.467, 7.205, 10.71], [0.299, 0.782, 12.77], [5.533, 5.455, 9.575], [4.185, 10.008, 9.414], [3.081, 0.576, 9.84], [6.613, 3.875, 13.299], [0.028, 6.51, 5.533], [9.633, 10.297, 12.193], [10.154, 7.907, 7.686], [0.102, 6.858, 11.046], [5.563, 3.87, 5.259], [4.366, 4.037, 7.558], [2.598, 1.508, 11.036], [4.326, 9.26, 6.313], [7.028, 4.199, 5.961], [9.455, 4.74, 9.139], [9.874, 7.391, 12.386], [3.38, 8.829, 8.677], [7.637, 2.713, 6.169], [4.804, 9.397, 10.788], [5.611, 2.619, 13.147], [1.472, 2.885, 6.23], [3.998, 4.723, 11.426], [7.928, 1.26, 10.753], [3.964, 8.353, 11.728], [0.607, 7.782, 6.363], [2.855, 5.734, 10.75], [0.201, 0.11, 6.484], [8.45, 10.243, 10.999], [6.558, 4.674, 11.878], [1.08, 1.18, 11.435], [6.035, 4.839, 14.457], [4.755, 7.594, 12.902], [1.792, 2.91, 7.821], [9.182, 0.542, 6.172], [5.483, 4.328, 10.735], [7.451, 2.293, 9.579], [9.522, 5.233, 7.582], [5.933, 2.871, 10.03], [2.542, 2.957, 10.364], [10.381, 8.952, 8.918], [7.81, 1.194, 6.669], [5.103, 0.162, 6.706], [3.623, 8.076, 7.252], [0.231, 3.855, 9.557], [8.064, 3.166, 13.312], [5.194, 0.178, 8.313], [0.514, 9.245, 5.649], [6.644, 5.122, 7.256], [0.252, 3.848, 5.757], [9.777, 5.136, 5.995], [4.335, 1.827, 13.675], [3.532, 1.406, 12.334], [8.309, 4.967, 5.273], [0.937, 9.664, 17.401], [5.556, 8.47, 21.916], [5.557, 5.751, 21.732], [2.06, 7.006, 23.313], [2.058, 5.752, 21.732], [3.707, 4.23, 17.165], [2.635, 2.587, 16.485], [5.554, 1.75, 23.305], [7.573, 7.888, 16.73], [3.804, 0.457, 23.67], [4.023, 4.598, 20.05], [7.305, 9.588, 22.202], [0.306, 4.343, 22.219], [2.054, 3.225, 21.923], [4.286, 9.902, 15.966], [7.303, 2.898, 23.739], [9.053, 1.75, 23.308], [9.056, 3.229, 21.926], [7.491, 9.284, 11.87], [8.969, 5.55, 19.534], [7.252, 4.55, 20.138], [7.305, 8.152, 23.735], [2.05, 0.502, 21.718], [9.06, 5.756, 21.738], [9.053, 0.503, 21.719], [2.058, 8.472, 21.915], [3.115, 0.654, 17.038], [0.304, 2.897, 23.741], [5.554, 0.499, 21.718], [5.828, 10.252, 17.378], [3.806, 4.34, 22.212], [1.757, 0.576, 18.843], [7.628, 1.863, 19.152], [6.909, 8.709, 18.431], [3.808, 8.154, 23.734], [9.964, 0.194, 16.414], [1.08, 8.073, 18.667], [9.914, 3.41, 16.572], [7.496, 9.656, 20.077], [3.11, 9.416, 19.267], [5.557, 7.004, 23.314], [5.013, 7.876, 19.052], [10.41, 1.396, 18.51], [0.757, 1.828, 16.131], [7.303, 0.456, 23.674], [3.809, 5.709, 23.687], [5.773, 5.109, 17.747], [7.215, 7.645, 14.393], [3.378, 2.661, 14.662], [3.807, 9.589, 22.198], [8.489, 10.155, 17.783], [1.304, 4.354, 16.648], [7.307, 5.709, 23.692], [2.793, 7.124, 19.367], [9.057, 8.475, 21.924], [0.386, 9.784, 19.971], [8.997, 0.514, 19.648], [5.556, 3.224, 21.92], [0.314, 5.71, 23.695], [2.053, 1.75, 23.306], [0.229, 4.482, 20.067], [5.759, 5.772, 19.612], [6.953, 1.463, 17.422], [10.041, 7.195, 19.271], [0.308, 9.59, 22.2], [0.301, 0.456, 23.675], [9.059, 7.007, 23.32], [8.627, 8.578, 13.357], [7.306, 4.343, 22.217], [2.31, 2.498, 18.661], [3.804, 2.898, 23.735], [0.311, 8.153, 23.734], [8.574, 1.845, 16.284], [9.318, 9.678, 14.873], [5.579, 2.813, 17.016], [7.384, 6.951, 19.316], [1.264, 10.447, 13.791], [9.049, 4.614, 17.799], [6.783, 7.87, 15.664], [9.689, 4.027, 14.747], [4.496, 6.343, 14.545], [1.748, 5.683, 16.308], [2.499, 5.89, 15.198], [2.148, 4.71, 19.185], [10.162, 2.075, 13.472], [3.685, 8.158, 19.242], [9.311, 3.107, 13.828], [5.361, 8.054, 15.838], [2.291, 9.509, 13.661], [2.891, 9.027, 14.785], [5.06, 4.05, 17.311], [2.674, 9.134, 12.393], [1.438, 6.613, 17.248]]}, "structure_after_r2SCAN": {"cell_angstrom": [10.5, 10.5, 29.0], "elements": "Si O O Si O O O O O O O O O O Si O O O O Si O Si O Si O O O Si O O Si O Si Si O O O O O Si O O Si Si Si Si Si O O O O O O Si Si O O O Si Si Si Si O O O O O O Si Si O O O O O Hf O O Hf Hf O O O Hf Hf O Hf O Hf O O Hf O O O O O O O O O O Hf Hf O Hf O Hf Hf Hf O O Hf O O O O O O O O Hf O O O O O O Hf O O Hf O Hf Hf O Hf O Hf Hf Hf O O O O O O O O O B O Ce B O Ce O B B O B O B O O", "tags": "011000001100101101111111010100100110011011101011111001101100001100000110122221121212221222111222221221211121111121112211121121211222111122212122111111111111111111111", "positions_angstrom": [[5.218, 5.362, 8.024], [1.467, 5.91, 11.448], [8.322, 3.718, 9.406], [4.324, 3.213, 6.135], [1.137, 1.319, 5.951], [6.629, 0.207, 6.154], [0.399, 10.289, 8.105], [4.559, 6.758, 7.465], [2.609, 5.197, 9.251], [5.234, 0.352, 14.477], [2.836, 3.386, 5.493], [2.194, 7.564, 6.681], [0.702, 8.123, 10.06], [7.838, 1.337, 8.271], [1.892, 3.715, 9.194], [9.59, 6.03, 10.12], [4.456, 1.588, 6.264], [9.03, 9.488, 9.666], [3.559, 7.212, 10.778], [0.542, 0.709, 12.825], [5.58, 5.423, 9.578], [4.226, 9.971, 9.424], [3.12, 0.467, 9.997], [7.131, 3.709, 13.195], [0.028, 6.51, 5.533], [10.014, 10.294, 11.973], [10.154, 7.907, 7.686], [0.197, 6.858, 11.004], [5.563, 3.87, 5.259], [4.366, 4.037, 7.558], [2.934, 1.567, 11.121], [4.326, 9.26, 6.313], [7.028, 4.199, 5.961], [9.551, 4.737, 9.14], [10.006, 7.387, 12.351], [3.38, 8.829, 8.677], [7.637, 2.713, 6.169], [4.976, 9.34, 10.716], [6.395, 2.292, 13.188], [1.472, 2.885, 6.23], [4.068, 4.724, 11.446], [8.142, 1.319, 10.743], [4.185, 8.346, 11.741], [0.607, 7.782, 6.363], [2.938, 5.747, 10.764], [0.201, 0.11, 6.484], [8.654, 10.309, 11.011], [6.546, 4.606, 11.979], [1.526, 1.434, 11.842], [6.679, 4.595, 14.458], [5.112, 7.576, 12.797], [1.792, 2.91, 7.821], [9.182, 0.542, 6.172], [5.538, 4.304, 10.748], [7.557, 2.301, 9.586], [9.522, 5.233, 7.582], [6.041, 2.862, 10.065], [2.769, 2.909, 10.259], [10.381, 8.952, 8.918], [7.81, 1.194, 6.669], [5.103, 0.162, 6.706], [3.623, 8.076, 7.252], [0.345, 3.878, 9.59], [8.657, 3.43, 12.912], [5.194, 0.178, 8.313], [0.514, 9.245, 5.649], [6.644, 5.122, 7.256], [0.252, 3.848, 5.757], [9.777, 5.136, 5.995], [4.956, 1.678, 13.586], [4.135, 1.509, 12.177], [8.309, 4.967, 5.273], [1.332, 9.776, 17.048], [6.414, 8.379, 21.777], [6.415, 5.66, 21.592], [2.917, 6.914, 23.174], [2.916, 5.661, 21.592], [4.358, 4.38, 16.939], [3.26, 2.738, 16.241], [6.412, 1.659, 23.166], [8.017, 7.812, 16.567], [4.662, 0.366, 23.53], [4.837, 4.513, 19.914], [8.163, 9.497, 22.063], [1.164, 4.252, 22.08], [2.911, 3.134, 21.784], [4.687, 9.771, 16.047], [8.161, 2.806, 23.6], [9.911, 1.659, 23.168], [9.914, 3.137, 21.787], [7.687, 9.452, 11.969], [9.783, 5.62, 19.436], [8.105, 4.506, 19.991], [8.163, 8.061, 23.596], [2.907, 0.41, 21.579], [9.918, 5.665, 21.598], [9.911, 0.412, 21.579], [2.916, 8.381, 21.776], [3.652, 0.826, 16.771], [1.162, 2.806, 23.602], [6.412, 0.408, 21.578], [6.392, 10.185, 17.296], [4.664, 4.249, 22.073], [2.21, 0.669, 18.388], [8.211, 1.751, 19.094], [7.57, 8.69, 18.297], [4.666, 8.062, 23.595], [10.395, 0.291, 16.068], [1.746, 8.057, 18.089], [10.51, 3.423, 16.456], [8.308, 9.547, 19.942], [3.816, 9.107, 18.034], [6.415, 6.913, 23.175], [5.682, 7.745, 18.806], [10.929, 1.527, 18.265], [1.354, 1.895, 15.939], [8.161, 0.364, 23.535], [4.667, 5.618, 23.547], [6.518, 5.0, 17.617], [7.475, 7.398, 14.301], [4.103, 2.737, 14.46], [4.665, 9.497, 22.059], [9.077, 10.166, 17.6], [1.896, 4.429, 16.317], [8.165, 5.618, 23.553], [3.409, 7.004, 18.866], [9.915, 8.384, 21.785], [1.233, 9.868, 19.662], [9.686, 0.49, 19.492], [6.414, 3.133, 21.781], [1.172, 5.618, 23.556], [2.911, 1.659, 23.167], [1.016, 4.442, 19.945], [6.587, 5.667, 19.473], [7.488, 1.41, 17.375], [10.926, 7.202, 19.083], [1.166, 9.499, 22.061], [1.159, 0.364, 23.536], [9.917, 6.916, 23.181], [8.772, 8.541, 13.331], [8.164, 4.251, 22.078], [2.86, 2.596, 18.405], [4.662, 2.807, 23.596], [1.169, 8.062, 23.594], [9.078, 1.926, 16.224], [9.462, 9.702, 14.725], [6.052, 2.729, 16.982], [8.142, 6.937, 19.182], [1.414, 10.29, 13.89], [9.852, 4.7, 17.719], [7.117, 7.707, 15.604], [10.133, 3.979, 14.619], [5.155, 6.108, 14.282], [2.264, 5.722, 15.86], [3.106, 5.839, 14.797], [2.924, 4.662, 19.138], [10.195, 1.822, 13.624], [4.365, 7.949, 18.586], [9.687, 3.096, 13.708], [5.726, 7.851, 15.789], [2.566, 9.462, 13.782], [3.212, 9.055, 14.887], [5.68, 4.04, 17.174], [2.98, 9.165, 12.499], [1.821, 6.798, 16.56]]}, "run_times": ["melt and quench of 2 cells with the learned potential PET-MAD, 64 runs (165 atoms): 2,127 to 4,550 s each on 4 vCPUs (AMD EPYC, Intel Xeon).", "r²SCAN relaxation, 126 runs (165 atoms): 375 to 9,217 s each on 16 vCPUs (AMD EPYC, Intel Xeon).", "HSE06 single point, 3 runs (165 atoms): 893 to 955 s each on 16 vCPUs (Intel Xeon).", "r²SCAN relaxation, with no result as it passed its time limit: 21,604 s on 16 vCPUs (Intel Xeon)."]}